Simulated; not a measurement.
{"material": "P4/mmm FePt(100) on Cmcm ScGe(010)", "family": "joints between two conductors", "design": {"substrate": "ScGe", "film": "FePt", "fit": 1}, "method": "One abrupt interface between two stoichiometric slabs in vacuum, at 0 K, with the film strained to the substrate. Indices are on the axes of each space group's standard setting. Each crystal was relaxed beforehand in r²SCAN+rVV10 in VASP. The learned potential PET-MAD ranked its faces and endings, and with D3 chose the arrangement, and but for magnetic metals and some other magnets set the film's thinning and inner displacements and each slab's far face, which DFT holds as they are. r²SCAN+rVV10 in our DFT code (PAW, 480 eV, dipole correction) relaxed up to 6 Å on each side of the interface, and the same atoms of each slab alone, for up to three pairs of endings. The values are those of the pair with the highest work of separation less the cost of its two cuts, which is the potential's less what the bare slabs gain in DFT.", "check_against_measurements": {"summary": "The works were compared with published values for 30 pairs. The 6 pairs of solid elements, whose values rest on estimated surface energies, were 0.27 J/m² off (root mean square), but the 24 of a metal on a carbide, nitride or boride, mostly measured as liquid drops and then raised by 28% (the median by which the solid metals' calculated surface energies exceed their liquids' measured surface tensions), were 1.3 J/m² too high on average, and their differences hardly beat predicting none (1.15 against 1.26 J/m²). The work functions of 41 faces, nearly all of elements, were 0.31 eV off, and 0.11 eV too low on average. Works between other compounds, and the distance, are unchecked. About a fifth of the library was added after this comparison: most of its magnets, ordered alloys and semimetals, every crystal of over 24 atoms, and those with Pr, Nd or a noble gas.", "properties": {"work of separation": {"bar": "missed, with an error in a change of 1.18 J/m², against a bar of 0.45 and 1.44 for predicting no change", "least_change_taken_as_resolved": "1.45 J/m²"}, "contact potential": {"bar": "missed, with an error in a change of 0.41 eV, against a bar of 0.30 and 0.82 for predicting no change", "least_change_taken_as_resolved": "0.45 eV"}}}, "warnings": ["Nothing tests how far the two crystals would react in time, or whether this interface could be grown. Other faces, endings or oxygen contents can give very different values."], "substrate": {"formula": "ScGe", "space_group": "Cmcm", "lattice_lengths_A": [4.009, 10.064, 3.758], "face": "(010)", "cells_in_the_ending": 1, "outer_planes_before_relaxing": "Sc, Ge at 0.5 Å, Ge at 2.3 Å, Sc at 2.7 Å", "on_the_relaxed_bare_face": "each element's outermost atom lies at a depth of 0.0 Å for Sc and 0.2 Å for Ge", "bare_work_function_eV": 2.89}, "film": {"formula": "FePt", "space_group": "P4/mmm", "lattice_lengths_A": [2.727, 2.727, 3.709], "face": "(100)", "cells_in_the_ending": 1, "outer_planes_before_relaxing": "Pt, Fe at 1.4 Å, Pt at 2.7 Å", "on_the_relaxed_bare_face": "each element's outermost atom lies at a depth of 0.0 Å for Pt and 1.2 Å for Fe", "note": "The lattice lengths are the unstrained crystal's, and the bare levels the strained film's.", "bare_work_function_eV": 4.81}, "fit": "3 cells of FePt(100) on 2 of ScGe(010), with [001] along [001], in 30.1 Å² and 54 atoms; the film is strained by +1.3% and −2.0% in the plane and +0.4% along its normal", "values": {"work_of_separation_J_per_m2": 3.97, "shortest_distance_across_A": 2.46, "contact_potential_eV": 1.92}, "standard_errors": {}, "definitions": {"work_of_separation_J_per_m2": "The energy to part the interface into two relaxed slabs, with the film still strained.", "shortest_distance_across_A": "The shortest distance between an atom of the substrate and one of the film.", "contact_potential_eV": "The film's work function less the substrate's, on the bare faces that join."}, "search": ["the learned potential PET-MAD, with D3's dispersion, relaxed 32 placings of 2 pairs of endings, and has a work of separation of 4.30 J/m² for this one", "ScGe ends, before relaxing and in one cell of its face, in Sc, Ge at 0.5 Å, Ge at 2.3 Å, Sc at 2.7 Å", "FePt ends, before relaxing and in one cell of its face, in Pt, Fe at 1.4 Å, Pt at 2.7 Å", "FePt's (100) is (110) on the fcc-like axes that are often used for it", "the potential has no spin, and was given Cr in place of Fe", "in the search, ferromagnetic FePt kept its bulk's structure throughout"], "other_endings": ["in the same DFT with FePt ending in Fe, Pt at 1.4 Å, Fe at 2.7 Å, which ranks 0.99 J/m² behind: contact potential +1.08 eV and work of separation 2.69 J/m², with a bare work function of 3.97 eV for FePt and Fe–Ge nearest across (its joined cell's furthest atom, of Fe, moved 0.29 Å)"], "bonding": "shortest distance across 2.46 Å (Pt–Ge, the film's atom first); contacts within 1.17 times their covalent radii and 0.7 Å of both atoms' shortest: Pt–Ge 10.0 per nm² at 2.46–2.56 Å, Pt–Sc 26.6 per nm² at 2.69–3.05 Å, Fe–Sc 6.6 per nm² at 3.07 Å", "structure": {"cell_A": [[3.758, 0.0, 0.0], [0.0, 8.017, 0.0], [0.0, 0.0, 40.32]], "symbols": "Sc Ge Ge Sc Sc Ge Ge Sc Sc Ge Ge Sc Sc Ge Ge Sc Sc Ge Ge Sc Sc Ge Ge Sc Fe Pt Fe Pt Fe Pt Fe Pt Fe Pt Fe Pt Fe Pt Fe Pt Fe Pt Fe Pt Fe Pt Fe Pt Fe Pt Fe Pt Fe Pt", "substrate_atoms": 24, "positions_from_the_learned_potential_A": [[2.81, 0.0, 6.77], [0.93, 2.01, 7.0], [2.81, 2.0, 8.9], [0.93, 4.01, 9.37], [2.82, 2.0, 11.64], [0.94, 0.0, 12.12], [2.82, 4.01, 13.92], [0.94, 2.0, 14.39], [2.82, 7.99, 16.67], [0.94, 2.01, 17.04], [2.82, 2.0, 18.73], [0.94, 3.86, 19.52], [2.81, 4.01, 6.77], [0.93, 6.02, 7.0], [2.81, 6.01, 8.9], [0.93, 0.0, 9.37], [2.82, 6.01, 11.64], [0.94, 4.01, 12.12], [2.82, 8.02, 13.92], [0.94, 6.01, 14.39], [2.82, 4.04, 16.67], [0.94, 6.02, 17.25], [2.82, 6.01, 19.04], [0.94, 0.15, 19.53], [0.94, 0.65, 33.55], [2.82, 1.99, 32.18], [0.94, 0.65, 30.81], [2.82, 1.99, 29.45], [0.94, 0.65, 28.08], [2.82, 1.99, 26.71], [0.94, 0.65, 25.34], [2.82, 1.99, 23.97], [0.94, 0.65, 22.6], [2.82, 1.99, 21.23], [0.94, 3.32, 33.55], [2.82, 4.66, 32.18], [0.94, 3.32, 30.81], [2.82, 4.66, 29.45], [0.94, 3.32, 28.08], [2.82, 4.66, 26.71], [0.94, 3.32, 25.34], [2.82, 4.66, 23.97], [0.94, 3.32, 22.6], [2.82, 4.66, 21.23], [0.94, 6.0, 33.55], [2.82, 7.33, 32.18], [0.94, 6.0, 30.81], [2.82, 7.33, 29.45], [0.94, 6.0, 28.08], [2.82, 7.33, 26.71], [0.94, 6.0, 25.34], [2.82, 7.33, 23.97], [0.94, 6.0, 22.6], [2.82, 7.33, 21.23]], "relaxed_positions_A": [[2.81, 0.0, 6.77], [0.93, 2.01, 7.0], [2.81, 2.0, 8.9], [0.93, 4.01, 9.37], [2.82, 2.0, 11.64], [0.94, 0.0, 12.12], [2.82, 4.01, 13.92], [0.94, 2.0, 14.39], [2.82, 7.97, 16.63], [0.94, 2.01, 17.03], [2.82, 2.0, 18.67], [0.94, 3.82, 19.57], [2.81, 4.01, 6.77], [0.93, 6.02, 7.0], [2.81, 6.01, 8.9], [0.93, 0.0, 9.37], [2.82, 6.01, 11.64], [0.94, 4.01, 12.12], [2.82, 8.02, 13.92], [0.94, 6.01, 14.39], [2.82, 4.05, 16.63], [0.94, 6.01, 17.32], [2.82, 6.0, 19.09], [0.94, 0.17, 19.57], [0.94, 0.65, 33.52], [2.82, 1.99, 32.16], [0.94, 0.65, 30.79], [2.82, 1.99, 29.42], [0.94, 0.65, 28.05], [2.82, 1.99, 26.68], [0.94, 0.67, 25.34], [2.82, 1.99, 23.92], [0.94, 0.67, 22.6], [2.82, 1.99, 21.12], [0.94, 3.32, 33.52], [2.82, 4.66, 32.16], [0.94, 3.32, 30.79], [2.82, 4.66, 29.42], [0.94, 3.32, 28.05], [2.82, 4.66, 26.68], [0.94, 3.31, 25.34], [2.82, 4.66, 23.98], [0.94, 3.31, 22.6], [2.82, 4.69, 21.29], [0.94, 6.0, 33.52], [2.82, 7.33, 32.16], [0.94, 6.0, 30.79], [2.82, 7.33, 29.42], [0.94, 6.0, 28.05], [2.82, 7.33, 26.68], [0.94, 6.0, 25.35], [2.82, 7.34, 23.98], [0.94, 6.0, 22.67], [2.82, 7.31, 21.29]], "largest_force_eV_per_A": 0.072}, "run_times": ["structure search with the learned potential PET-MAD and D3 (54 atoms): 114 s on 16 vCPUs (AMD EPYC).", "r²SCAN+rVV10 relaxation of a slab in our DFT code, 5 runs (24 to 54 atoms): 36 to 1,058 s each on 16 vCPUs (Intel Xeon).", "r²SCAN+rVV10 single point of a slab in our DFT code, 5 runs (24 to 54 atoms): 49 to 501 s each on 16 vCPUs (Intel Xeon)."]}